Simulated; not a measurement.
{"conductor": "Cu (fcc)", "grain_boundary": "asymmetric 43.2° boundary (5 -8 4)/(-10 -2 1) (Σ35)", "series": ["Asymmetric high-angle grain boundaries in Cu (fcc)", "The asymmetric 43.2° boundary (5 -8 4)/(-10 -2 1) (Σ35) in cubic conductors"], "method_of_the_energies": "Plane-wave PAW DFT in our DFT code, at 0 K, without vibrations or spin–orbit coupling. The periodic cell has 173 atoms, and two boundaries about 15 Å apart, which an inversion makes alike. r²SCAN relaxed its atoms (to 0.015 eV/Å, on a coarser mesh, and without the program's test for saddles) and its third vector. The energies are single points on a mesh of 140 k-points in the whole zone, in 2 layers along the normal, with a Gaussian smearing of 0.15 eV extrapolated to none, and with the search for lower electronic states on. Those in PBEsol and RPBE are on r²SCAN's structures, scaled evenly to each method's own bulk volume. The plane waves fade out smoothly around 450 eV in r²SCAN, 450 eV in PBEsol and 450 eV in RPBE. The boundary's energy is the excess over the perfect crystal, on the same k-points in the plane, so that much of their error cancels.", "method_of_the_resistance": "Landauer transmission at zero bias between two semi-infinite perfect crystals, from plane-wave PAW DFT in our DFT code, in r²SCAN, PBEsol and LAK (the meta-GGA of Lebeda, Aschebrock and Kümmel), all on one structure. The junction's potential comes from a slab of 259 atoms, with about 15 Å or more of each crystal, k-points that span 38 Å or more, a Gaussian smearing of 0.1 eV and no search for lower electronic states. Each crystal's potential comes from a bulk run of its own. The plane waves fade out smoothly around 450 eV in r²SCAN, 360 eV in PBEsol and 570 eV in LAK. The conductance per area, G, is averaged over the electrons' energies at 300 K, with the atoms at rest, and is summed over 86 inequivalent k-points in r²SCAN, on a fixed mesh of 14×12. With G₁ and G₂ the perfect crystals' ballistic conductances, the specific resistance is 1/G − (1/G₁ + 1/G₂)/2, a formula that takes the arriving electrons' directions to be randomised. 1 fΩ m² is 10⁻¹⁵ Ω m². The junction is one boundary of the periodic cell, cut midway to the next on each side, and not relaxed again. The program's second, refined self-consistent run was left out.", "structure_found_by": "Learned potentials only proposed the structures. 2 independent searches, and one more from their best, made 2,467 trials on the learned NEP89 and PET-MAD-XS, many with annealing, that varied the grains' slide and the boundary's number of atoms. The learned PET-MAD ranked the best. r²SCAN relaxed 5 candidates, and this is the lowest that ended soundly, as the relaxation's mesh ranked them. No larger repeat was tried, and the search kept the boundary to a layer about 10 Å thick.", "tests": "These tests began from our usual meshes, which have a single layer of k-points along the normal. We tested one randomly drawn high-angle boundary in each of nine conductors, in r²SCAN. Grains about 1.7 times as thick changed the energy by at most 3%. Outside MoSi2, they changed the resistance by 4% in Cu and by under 2% in the rest. In six, 18 Å of each crystal in place of 11, and a finer sum over k-points, each changed the resistance by under 1%. MoSi2's changed by 7% with a longer slab and by 2% with a finer sum. Searches twice as long, from other seeds, changed the energy by at most 1.9% for eight boundaries in elemental metals and eight in compounds, but two of their resistances by 5 and 9%. For one boundary each in CoAl, RhAl, IrAl, NiSi and NiSi2, 22 Å of each crystal in place of 15 changed the resistance by at most 0.4%, though a crystal's potential had strayed by up to 0.5 eV. On 15 ordered grain boundaries in 11 conductors, 25 Å of each crystal in the slab changed the resistance by at most 0.5%. As a second code, SIESTA with TBtrans repeated 21 of our smaller general boundaries and faults in PBEsol, on the same structures and by the same formula. Of those, 9 had guests, and all were drawn at random. Our DFT code's whole resistance differed from SIESTA's by a median 0.9%, and by at most 19%.", "lab_check": "This method missed its lab check. As a share of what measured polycrystals show for each boundary crossed, which is itself uncertain by up to twofold, the median resistance of three to five clean general boundaries was about 110% in Al, 30% in Cu and 30% in Ni. Against less certain measurements it was about 110% in Ag, 50% in Au and 90% in Mo. In Zn the search gave too few boundaries to compare. Earlier studies by this method missed too, as real boundaries in bulk metals resisted more than the calculated ones. These energies haven't been compared with measurements.", "geometry": {"chosen": "At random, from the boundaries with unlike planes on the two sides that fit a small periodic cell, are turned by over 15° and lie over 10° from a symmetric one, leaving out those near Σ3 to Σ11. It stands for a general boundary, but isn't a draw from a real film's.", "lower grain": {"plane": "(5 -8 4)", "along_x": "[0 -1 -2]"}, "upper grain": {"plane": "(-10 -2 1)", "along_x": "[0 -1 -2]"}, "disorientation_deg": 43.2, "that_smallest_equivalent_rotation's_axis_from_the_boundary's_normal_deg": 38, "sigma": 35, "largest_strain_of_either_grain_in_the_plane_percent": 0.0, "r²SCAN_lattice_constants_A": [3.576, 3.576, 3.576]}, "doubts": ["Some of these results are doubtful; see the notes after them."], "energy_J_m2": {"r²SCAN": 1.04, "PBEsol": 1.09, "RPBE": 0.84}, "resistance": {"r²SCAN": {"specific_resistance_fOhm_m2": 0.178, "conductance_per_fOhm_m2": 0.9401, "perfect_crystal's_ballistic_conductance_per_fOhm_m2": {"lower grain": 1.13, "upper grain": 1.13}, "percent_of_channels_reflected": {"lower grain": 16.6, "upper grain": 16.9}, "percent_that_must_reflect_for_want_of_a_channel_at_the_same_wavevector_of_this_cell": {"lower grain": 2.0, "upper grain": 3.0}, "change_in_the_resistance_on_every_other_k_point_percent": -0.9}, "PBEsol": {"specific_resistance_fOhm_m2": 0.177, "conductance_per_fOhm_m2": 0.9418, "perfect_crystal's_ballistic_conductance_per_fOhm_m2": {"lower grain": 1.13, "upper grain": 1.13}, "percent_of_channels_reflected": {"lower grain": 16.5, "upper grain": 16.9}, "percent_that_must_reflect_for_want_of_a_channel_at_the_same_wavevector_of_this_cell": {"lower grain": 2.0, "upper grain": 3.0}, "change_in_the_resistance_on_every_other_k_point_percent": -1.2}, "LAK": {"specific_resistance_fOhm_m2": 0.183, "conductance_per_fOhm_m2": 0.9344, "perfect_crystal's_ballistic_conductance_per_fOhm_m2": 1.13, "percent_of_channels_reflected": 17.1, "percent_that_must_reflect_for_want_of_a_channel_at_the_same_wavevector_of_this_cell": 2.0, "change_in_the_resistance_on_every_other_k_point_percent": -0.9}}, "its_range_across_methods_as_percent_of_their_mean": 3.2, "resistivity_that_one_such_boundary_across_a_line_every_10_nm_would_add_uOhm_cm": {"r²SCAN": 1.78, "PBEsol": 1.77, "LAK": 1.83}, "resistance_over_that_of_a_wall_that_scatters_every_electron_at_random": {"r²SCAN": 0.2, "PBEsol": 0.2, "LAK": 0.21}, "another_form_of_this_boundary": {"about": "In r²SCAN, the next form, as the relaxation's mesh ranked them.", "energy_J_m2": 1.05, "specific_resistance_fOhm_m2": 0.166}, "the_boundary": {"about": "In r²SCAN, against the perfect crystal with as many atoms. An atom is disturbed if its dozen or so nearest neighbours lie, as a root mean square, over 0.25 Å from their places on either side.", "repeat's_area_A2": 65.5, "excess_volume_A3_per_A2": 0.28, "disturbed_atoms_per_nm2": 39.7, "thickness_of_their_layer_A": 4.5, "change_in_pairs_within_3.05_A_per_nm2": {"Cu–Cu": -19.8}, "shortest_distances_A": {"Cu–Cu": {"here": 2.28, "in_the_bulk": 2.53}}, "roomiest_hole's_distance_to_its_atoms_A": {"here": 2.03, "in_the_bulk": 1.79}}, "structure": {"repeat_in_the_plane_A": [[7.9954, 0.0, 0.0], [3.9977, 8.1929, 0.0]], "lower_crystal": {"fills_the_heights_below_A": -0.087, "vectors_A": [[-7.9954, 0.0, 0.0], [-3.9977, -8.1929, 0.0], [1.5991, 1.9507, 0.1745]], "atoms_A": [["Cu", 5.997, 4.096, 0.0]]}, "atoms_between_A": [["Cu", 5.997, 4.096, 0.0], ["Cu", 7.615, 6.07, 0.199], ["Cu", 9.191, 7.999, 0.356], ["Cu", 6.789, 1.741, 0.471], ["Cu", 8.404, 3.711, 0.656], ["Cu", 10.001, 5.677, 0.917], ["Cu", 11.598, 7.606, 1.084], ["Cu", 1.197, 1.344, 1.195], ["Cu", 2.767, 3.295, 1.373], ["Cu", 4.397, 5.262, 1.6], ["Cu", 6.014, 7.241, 1.783], ["Cu", 3.596, 0.972, 1.94], ["Cu", 5.175, 2.898, 2.039], ["Cu", 6.815, 4.893, 2.233], ["Cu", 8.402, 6.855, 2.499], ["Cu", 6.001, 0.576, 2.608], ["Cu", 7.609, 2.531, 2.684], ["Cu", 9.184, 4.507, 2.964], ["Cu", 10.8, 6.41, 3.236], ["Cu", 0.416, 0.187, 3.373], ["Cu", 1.984, 2.095, 3.479], ["Cu", 3.528, 4.038, 3.608], ["Cu", 5.235, 6.07, 3.824], ["Cu", 6.801, 8.042, 4.114], ["Cu", 5.972, 3.684, 4.2], ["Cu", 4.411, 1.753, 4.24], ["Cu", 7.61, 5.704, 4.561], ["Cu", 6.844, 1.448, 4.754], ["Cu", 9.268, 7.598, 4.782], ["Cu", 8.398, 3.274, 4.924], ["Cu", 9.884, 5.239, 5.453], ["Cu", 3.636, 7.169, 5.488], ["Cu", 4.341, 4.819, 5.691], ["Cu", 2.706, 2.79, 5.768], ["Cu", 5.996, 6.883, 6.154], ["Cu", 0.998, 1.069, 6.271], ["Cu", 3.773, 0.515, 6.327], ["Cu", 6.699, 4.328, 6.345], ["Cu", 5.04, 2.62, 6.686], ["Cu", 6.41, 0.541, 6.798], ["Cu", 8.69, 3.559, 7.273], ["Cu", 2.927, 4.376, 7.589], ["Cu", 7.674, 6.005, 7.742], ["Cu", 9.989, 6.634, 7.826], ["Cu", 5.173, 5.259, 7.861], ["Cu", 4.294, 7.542, 8.007], ["Cu", 6.628, 8.182, 8.319], ["Cu", 4.958, 0.866, 8.553], ["Cu", 7.593, 1.69, 8.558], ["Cu", 2.082, 2.32, 8.759], ["Cu", 4.428, 3.198, 9.064], ["Cu", 6.844, 3.982, 9.073], ["Cu", 9.206, 4.764, 9.361], ["Cu", 3.556, 5.61, 9.613], ["Cu", 5.988, 6.346, 9.794], ["Cu", 8.375, 7.078, 9.876], ["Cu", 10.735, 7.915, 9.975], ["Cu", 1.12, 0.466, 10.217], ["Cu", 3.525, 1.225, 10.45], ["Cu", 5.998, 2.036, 10.547], ["Cu", 8.389, 2.8, 10.696], ["Cu", 2.777, 3.584, 10.914], ["Cu", 5.197, 4.377, 11.097], ["Cu", 7.585, 5.129, 11.27], ["Cu", 9.959, 5.946, 11.471], ["Cu", 4.356, 6.737, 11.654], ["Cu", 6.773, 7.491, 11.827], ["Cu", 5.18, 0.084, 11.966], ["Cu", 7.558, 0.863, 12.143], ["Cu", 1.951, 1.639, 12.331], ["Cu", 4.377, 2.422, 12.484], ["Cu", 6.783, 3.191, 12.655], ["Cu", 9.173, 3.972, 12.832], ["Cu", 3.572, 4.76, 13.01], ["Cu", 5.972, 5.537, 13.191], ["Cu", 8.367, 6.32, 13.374], ["Cu", 10.764, 7.107, 13.557], ["Cu", 5.169, 7.887, 13.731], ["Cu", 3.576, 0.477, 13.894], ["Cu", 5.968, 1.254, 14.072], ["Cu", 8.363, 2.032, 14.25], ["Cu", 2.774, 2.811, 14.412], ["Cu", 5.175, 3.588, 14.578], ["Cu", 7.57, 4.367, 14.757], ["Cu", 9.965, 5.147, 14.933], ["Cu", 4.371, 5.928, 15.108], ["Cu", 6.77, 6.712, 15.287]], "upper_crystal": {"fills_the_heights_above_A": 15.376, "vectors_A": [[7.9954, 0.0, 0.0], [-3.9977, 8.1929, 0.0], [2.3986, 0.7803, 0.1745]], "atoms_A": [["Cu", 6.769, 6.713, 15.288]]}}, "notes_on_the_results": {"doubts": ["In r²SCAN another form, within 0.01 J/m² of this one, resists 7% less."]}, "run_times": ["r²SCAN relaxation of the bulk, in our DFT code (1 atoms): 6 s on 16 vCPUs (AMD EPYC).", "search for the boundary's low forms, on the learned potentials NEP89, PET-MAD-XS and PET-MAD, 3 runs: 1,945 to 1,993 s each on 32 vCPUs (AMD EPYC).", "r²SCAN relaxation of a form of the boundary, in our DFT code, 5 runs (173 to 177 atoms): 29 to 63 s each on one H100.", "r²SCAN single points of the grains' perfect crystals, in our DFT code, 2 runs (1 atoms): 9 to 16 s each on one H100.", "r²SCAN single point of the bicrystal, in our DFT code, 2 runs (173 to 175 atoms): 84 to 89 s each on one H100.", "PBEsol relaxation of the bulk, in our DFT code (1 atoms): 6 s on 16 vCPUs (AMD EPYC).", "PBEsol single point of the bicrystal, in our DFT code (173 atoms): 61 s on one H100.", "PBEsol single points of the grains' perfect crystals, in our DFT code (1 atoms): 13 s on one H100.", "RPBE relaxation of the bulk, in our DFT code (1 atoms): 6 s on 16 vCPUs (AMD EPYC).", "RPBE single point of the bicrystal, in our DFT code (173 atoms): 94 s on one H100.", "RPBE single points of the grains' perfect crystals, in our DFT code (1 atoms): 13 s on one H100.", "r²SCAN transmission in our DFT code, 2 runs (259 to 260 atoms): 137 to 167 s each on one H100.", "PBEsol transmission in our DFT code (259 atoms): 114 s on one H100.", "LAK transmission in our DFT code (259 atoms): 152 s on one H100."]}